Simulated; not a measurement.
{"formula": "RhSi", "space_group": "P2_1/c", "property": "relaxed structure and ground state", "method": {"name": "PBEsol", "program": "VASP 6.6.1", "in_general": "The crystal is relaxed with density functional theory in VASP, a plane-wave PAW code, using PBEsol, a GGA functional, with spin. DFT starts from a learned potential's guess (PET-MAD or PET-OMat) where that lies near the starting structure, and from the starting structure too where the guess goes far. A few collinear magnetic orders are tried wherever a moment survives, and the relaxation keeps the starting symmetry unless such an order lowers it. All this is at 0 K, for perfectly ordered crystals, without zero-point energy, spin–orbit coupling, a Hubbard U or long-range dispersion forces. VASP gives the energies, forces and stresses, and our own optimiser moves the atoms and the cell, with the stress corrected for the finite cutoff."}, "values": {"volume_Å3_per_atom": 12.98, "density_g_per_cm3": 8.38, "formation_energy_eV_per_atom": -0.891, "band_gap_eV": 0.0, "magnetic_order": "none"}, "structure": {"cell": {"a": 4.573, "b": 4.571, "c": 5.533, "beta": 116.11}, "sites": [["Rh", "4e", 0.1995, 0.1459, 0.3861], ["Si", "4e", 0.2915, 0.648, 0.5654]], "relaxed_in": "PBEsol", "starting_structure": "a measured one from the Crystallography Open Database", "before_relaxation": {"space_group": "P2_1/c", "cell": {"a": 4.588, "b": 4.568, "c": 5.535, "beta": 115.92}, "sites": [["Rh", "4e", 0.1994, 0.1499, 0.3994], ["Si", "4e", 0.303, 0.638, 0.606]]}}, "measured": ["Measured at an unlisted temperature: a = 4.588 Å, b = 4.568 Å, c = 5.535 Å and β = 115.92° (Schellenberg et al., Journal of the Less-Common Metals 109, 261, 1985; COD 1540903). The relaxed volume is 0.5% smaller. In the measured cell, the relaxed fractional coordinates put every atom within 0.22 Å of its measured place."], "notes_on_the_results": {"notes": ["Relaxed RhSi: space group P2_1/c, 8 atoms in the primitive cell, 12.98 Å³ per atom, 8.38 g/cm³", "Neighbours: Rh has 7 Si (6 at 2.41 to 2.56 and 1 at 2.90 Å) and 6 Rh at 2.81 to 2.95 Å. Si has 7 Rh (6 at 2.41 to 2.56 and 1 at 2.90 Å) and 2 Si at 2.68 and 2.79 Å.", "DFT ends in this structure both from the starting structure and from a learned potential's guess.", "Formation energy: −0.891 eV per atom, from fcc Rh (space group Fm-3m) and Si (space group Fd-3m).", "Magnetism: no moments. No lower state came from starting with parallel spins.", "Band gap (PBEsol): none, as the valence and conduction bands overlap, by at least 0.41 eV. The density of states at the Fermi level, averaged over about 0.1 eV, is 0.07 per eV per atom."]}, "run_times": {"this_calculation": ["VASP, PBEsol single point, 5 runs (8 atoms): from 24 s (48 k-points, spin-polarised, light settings) to 65 s (420 k-points) on 16 vCPUs, summing to 3.3 min.", "The learned potential PET-OMat, finite-difference Hessian to precondition DFT's relaxation, 2 runs (8 atoms): 13 s each on 4 vCPUs (AMD EPYC).", "VASP, PBEsol relaxation, 2 runs (8 atoms): 99 s (72 k-points, 6 steps) and 2.1 min (192 k-points, 4 steps) on 16 vCPUs (AMD EPYC).", "VASP, PBEsol single point with band energies (8 atoms, 420 k-points, bands at 1,459 k-points): 5.8 min on 16 vCPUs (Intel Xeon).", "Together these used 3.5 vCPU-hours."]}}